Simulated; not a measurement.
{"fragment": "CH2CHCHCH", "formula": "C4H5", "face": "Ir(100)", "about": "Part of a network of reactions for the thermal atomic layer deposition of Ir on itself. The slab was cut from the crystal at rev-vdW-DF2's lattice (a = 3.859 Å), and is 7.7 Å thick, with its lowest 60% of atoms held. In rev-vdW-DF2 its surface energy is 22% above that of the lowest face that was tried, (111). In rev-vdW-DF2's tests of this slab with Cl, CO and an adatom, a finer k-mesh than the energies' moved an energy of adsorption by up to 0.009 eV (0.5%), a wider cell (where the site was the same) by 0.02 eV (0.9%), and more held layers by 0.06 eV (3.3%), where the percentages are of those energies' mean size. This face is as it was cut. A real clean Ir(100) takes on a denser, nearly hexagonal top layer, which many adsorbates undo, and which wasn't calculated.", "method": "Plane-wave PAW DFT. rev-vdW-DF2 made the structures and vibrations, from starts that learned potentials proposed, and r²SCAN+rVV10, optB88-vdW and RPBE are single points on those structures. optB88-vdW is close kin to rev-vdW-DF2, so their agreement shows little, and RPBE has no dispersion, so it binds large fragments too weakly. A star marks what is adsorbed. Each fragment is alone in its cell on a clean face, where a film that grows is crowded and rough. Energies are electronic, with no zero-point energy unless they say so. The slab is Ir80, with its lowest 48 atoms held, in a cell of 1.19 nm² by 25 Å, with a dipole correction. Its k-mesh is 2×2 shifted for structures and 3×3 shifted for energies, which are extrapolated from a Gaussian smearing of 0.2 eV. Each energy had a search for lower electronic states. rev-vdW-DF2's also tested for a magnet, and the other methods have spin only where it found one. Free molecules and solids were relaxed in rev-vdW-DF2 too, in cells and meshes of their own, and each method has one cutoff for them and the slab. Atoms count as bonded within 1.22 times the sum of their covalent radii plus 0.1 Å, and hollows of different stacking aren't told apart. Wavenumbers are with the slab held still, so by the reduced mass the stretch of a bond to one of its atoms is too low, by up to about half where that atom is much the lighter.", "search": "The learned potential PET-MAD relaxed 112 starts, which were made by docking it at random sites. It then tried 64 changes to the lowest. Another learned potential relaxed 144 more starts. DFT relaxed 5 of the proposed structures.", "known_errors": ["Against 9 binding energies of H, O and small molecules on Ru, Rh and Ir, derived from measurements, the mean absolute error was 0.33 eV (29% of the mean size) in rev-vdW-DF2, 0.49 (43%) in r²SCAN+rVV10, 0.33 (29%) in optB88-vdW and 0.29 (25%) in RPBE. In rev-vdW-DF2, all of them were too strong. RPBE's error is mostly that of NH₃ and two alkanes, which it binds too weakly or not at all. In rev-vdW-DF2, 7 differences between them of over 0.2 eV (0.61 on average) were 25% off, and 100% had the right sign. So rev-vdW-DF2 missed our pass mark (0.2 eV and 25%, with differences under 50% off and 85% right in sign). Trends between faces are barely tested. No measured case had a halogen, a precursor or a large ligand, or was on Mo or a compound.", "A random 75 early fragments were searched again, about three times as hard and from another seed. In rev-vdW-DF2 that found a state over 0.1 eV lower (3% of a mean formation energy) in 6 of them, by at most 0.8 eV. The larger ones among them had had about 50 to 65 starts on PET-MAD, where later ones have 112."], "first_starts_that_became_something_else_on_PET-MAD": {"CH2CCHCH* + H*": 5, "CH2CHCCH* + H*": 4, "CH2CHCHC* + H*": 3, "cyclo[CCH2CHCH]* + H*": 1, "others": 1}, "formation_energy_eV": {"reaction": "4 CH4(g) → CH2CHCHCH* + 5.5 H2(g)", "rev-vdW-DF2": 2.07, "r²SCAN+rVV10": 2.26, "optB88-vdW": 2.16, "RPBE": 3.67, "range": "1.60 eV, 63% of their mean size (0.19 eV without RPBE)", "signs": "agree"}, "in_rev-vdW-DF2": {"bonded": "C to 2 Ir; C to 1 Ir (×3)", "bonds_to_the_slab_Å": {"C1–Ir(s)": [2.04, 2.16], "C3–Ir(s)": [2.28], "C5–Ir(s)": [2.17], "C7–Ir(s)": [2.12]}, "own_bonds_Å": {"C1–H2": 1.1, "C1–C3": 1.43, "C3–H4": 1.1, "C3–C5": 1.47, "C5–H6": 1.1, "C5–C7": 1.49, "C7–H8": 1.1, "C7–H9": 1.1}, "bader_charge_e": -0.28, "bader_charges_e": {"C1": -0.25, "H2": 0.06, "C3": -0.08, "H4": 0.06, "C5": -0.08, "H6": 0.05, "C7": -0.11, "H8": 0.03, "H9": 0.04}, "work_function_eV": {"clean": 5.81, "with_it": 5.12}, "d_band_centre_of_the_bonded_atoms_when_clean_eV": -2.02, "largest_move_of_a_slab_atom_Å": 0.13, "wavenumbers_cm-1": "127 158 251 368 370 461 528 535 621 721 779 842 872 900 1023 1025 1061 1125 1206 1299 1342 1388 2961 2977 3001 3020 3029", "poses_and_their_eV_above_it_on_the_structures_mesh": [["C to 2 Ir; C to 1 Ir (×3)", 0.0], ["C to 2 Ir; C to 1 Ir (×3)", 0.29], ["C to 2 Ir (×2); C to 1 Ir (×2); H to 1 Ir", 0.33], ["C to 2 Ir (×2); H to 1 Ir; C to 1 Ir (×2)", 0.34], ["C to 2 Ir; C to 1 Ir (×3)", 0.43]], "structure_Å": "C1 0.00 0.00 1.65; H2 0.01 0.93 2.23; C3 -0.91 -1.01 2.11; H4 -1.67 -0.70 2.83; C5 -0.68 -2.47 2.04; H6 -1.38 -3.05 2.66; C7 0.74 -2.93 2.08; H8 0.84 -3.95 2.45; H9 1.44 -2.25 2.60; Ir(s) -1.50 -0.10 0.11; Ir(s) 1.30 -0.12 0.09; Ir(s) -1.42 -2.86 0.05; Ir(s) 1.29 -2.88 0.04"}, "run_times": ["a search for a fragment's poses with the learned potential PET-MAD (89 atoms): 538 s on 16 vCPUs (Intel Xeon).", "relaxations with a learned potential, and not DFT (89 atoms): 25 s on one shared H100.", "rev-vdW-DF2 relaxation of a slab, 6 runs (80 to 89 atoms): 58 to 349 s each on 16 vCPUs (AMD EPYC, Intel Xeon).", "rev-vdW-DF2 single point on a slab, with a search for lower electronic states, 3 runs (80 to 89 atoms): 29 to 641 s each on 16 vCPUs (AMD EPYC).", "r²SCAN+rVV10 single point on a slab, with a search for lower electronic states, 2 runs (80 to 89 atoms): 193 to 242 s each on 16 vCPUs (AMD EPYC).", "optB88-vdW single point on a slab, with a search for lower electronic states, 2 runs (80 to 89 atoms): 49 to 121 s each on 16 vCPUs (AMD EPYC, Intel Xeon).", "RPBE single point on a slab, with a search for lower electronic states, 2 runs (80 to 89 atoms): 56 to 154 s each on 16 vCPUs (AMD EPYC, Intel Xeon).", "rev-vdW-DF2 force constants of an adsorbate by finite differences in the DFT code, 2 runs (89 atoms): 551 to 697 s each on 16 vCPUs (AMD EPYC)."]}